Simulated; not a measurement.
{"formula": "PdCrO2", "space_group": "R-3m", "property": "the elastic constants, and the bulk, shear and Young's moduli", "method": {"name": "small strains, starting from the crystal as relaxed in r²SCAN+rVV10", "program": "our DFT code", "run_in": "r²SCAN+rVV10", "as_run": ["Our DFT code strained the relaxed crystal, in r²SCAN+rVV10."], "by_quantity": ["bulk modulus: r²SCAN+rVV10, Hill's mean"], "in_general": "The cell is strained slightly along each independent direction, its atoms are relaxed, and the elastic constants are read from the stresses, in the ground state's own method and magnetic order. The moduli are Hill's means for a dense polycrystal at 0 K. They say how a perfect crystal gives at first, and nothing of when it yields or breaks. Our DFT code, VASP or ABINIT gives the forces and stresses, and our own scripts fit the constants to them. Outside our DFT code they also relax the atoms, and they correct VASP's stress for its cutoff.", "caveats": ["The ground state's runs didn't search the filling of the open d or f shell, so a state of lower energy, perhaps with a gap, may have been missed."]}, "notes": ["Our DFT code strained the relaxed crystal, in r²SCAN+rVV10."], "structure": {"cell": {"a": 2.902, "c": 18.157}, "sites": [["Pd", "3a", 0, 0, 0], ["Cr", "3b", 0, 0, 0.5], ["O", "6c", 0, 0, 0.1104]], "relaxed_in": "r²SCAN+rVV10", "starting_structure": "a calculated one from the Materials Project"}, "values": {"bulk_modulus_in_GPa": 196, "shear_modulus_in_GPa": 72, "Young's_modulus_in_GPa": 193}, "notes_on_the_results": {"notes": ["Elastic constants in GPa (atoms relaxed under strains of about 2%, x along a and y in the plane of a and b, averaged over magnetic domains): C₁₁ = 261, C₁₂ = 111, C₁₃ = 145, C₃₃ = 564, C₄₄ = 46.8, C₁₄ = −5.6.", "A polycrystal, by Hill's mean: bulk modulus 196 GPa, shear modulus 72.1 GPa, Young's modulus 193 GPa, Poisson's ratio 0.34."]}, "run_times": {"this_calculation": ["Our DFT code, r²SCAN+rVV10 relaxation in a fixed cell for the elastic constants, 9 runs (16 atoms, 891 k-points, spin-polarised): from 70 s (3 steps) to 5.6 min (5 steps) on 16 vCPUs, summing to 29 min."]}}